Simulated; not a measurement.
{"formula": "Ti2CuZn", "space_group": "P4/mmm", "property": "optical response and colour of a metal", "method": {"name": "r²SCAN", "program": "dft", "known_error": "In our tests on 21 metals, its reflectance near 633 nm missed the measured one by 4 percentage points in the median, but by 19 to 28 in copper, TiN and AuAl₂, and in an earlier test by 38 in VN."}, "notes": ["The spectrum is that of independent particles, without local fields or spin–orbit coupling. The free electrons' damping isn't calculated, but taken as 0.1 eV. The transitions between bands are smeared by 0.1 eV, and their lifetimes, which would smooth peaks and dips, are left out.", "A reflectance is a flat surface's at normal incidence, and the colour is that of its mirror reflection in daylight. They and ε are means over polarisations. The film is free-standing and has that mean ε, and the sunlight is AM1.5G. The sphere is far smaller than the wavelength, and a value for a range is a mean over photon energy.", "r²SCAN puts the filled d bands of Cu too high, so any transitions from them begin too low, in a true metal by some tenths of an eV. These are the figures of the magnetic order that is given, and can change much with that order. The plasma energy and colour can be far off if the moments are false.", "The lowest plasmon is taken as the first energy at which ε₁ rises through zero with an ε₂ under 2, or under 5 if that zero is sharp. The strongest peak of energy loss can lie far higher. Over 8 eV ε₁ often grazes zero, so the plasmon can be many eV wide, and another zero could have counted. Its energy hasn't been tested against measurement.", "The remaining notes are on the crystal's structure and ground state.", "r²SCAN can give a metal moments that are too large, or that the real one lacks, and can choose the wrong order."], "caution": "The crystal's structure or ground state is in some doubt; see the notes after the results.", "structure": {"cell": {"a": 3.059, "c": 6.391}, "sites": [["Ti", "2g", 0, 0, 0.2362], ["Cu", "1c", 0.5, 0.5, 0], ["Zn", "1d", 0.5, 0.5, 0.5]], "relaxed_in": "r²SCAN", "starting_structure": "a calculated one from the Alexandria database"}, "values": {"unscreened_plasma_energy_of_free_electrons_eV": 2.9, "least_unscreened_plasma_energy_over_polarisations_eV": 2.08, "polarisation_of_plasmon_and_onset": "across c", "lowest_plasmon_eV": 14.65, "interband_onset_eV": null, "reflectance_percent": {"450 nm": 49, "550 nm": 50, "633 nm": 54, "650 nm": 55}, "permittivity_at_633_nm": {"ε1": -0.97, "ε2": 20}, "interband_ε2": {"0.5 eV": 56, "0.75 eV": 30, "1 eV": 29, "1.25 eV": 26, "1.5 eV": 24, "2 eV": 19, "3 eV": 10, "5 eV": 9.2}, "plasmonic_quality_−ε1/ε2_at_633_nm": 0.05, "colour_CIELAB": {"L*": 77, "a*": 2, "b*": 2, "C*": 3}, "sunlight_absorbed_by_an_opaque_piece_percent": 46, "daylight_through_a_10_nm_film_percent": 27, "width_of_hyperbolic_range_eV": 0.0, "absorption_of_a_small_sphere_in_water_um2_per_um3": {"400 to 700 nm": 18, "700 to 1350 nm": 5.4}, "mean_interband_ε2_from_800_to_2500_nm": 30}, "ground_state": {"method": "r²SCAN", "program": "dft", "energy_above_hull_meV_per_atom": 50, "magnetic_order": "antiferromagnetic", "kind_of_order_is_decided_in_this_method": false}, "notes_on_the_results": {"notes": ["The free electrons' plasma energy is 2.90 eV (3.2 across c and 2.1 along c). The plasmon is given for light polarised across c, where the crystal conducts best. That polarisation's ε₁ first rises through zero at 0.83 eV, but with an ε₂ of 29 that is too damped to count as a plasmon. The lowest zero that is sharp, or has little loss, is the plasmon at 14.65 eV.", "Up to 8 eV, the mean ε₂ of the transitions between bands has local peaks of 9.7 at 5.4 eV and 12 at 6.9 eV. For light polarised across c, the ε₂ of the transitions between bands is already over 1 at 0.3 eV, the lowest energy that is looked at, so no onset is given. A clear window, in which it stays under 1 just above the plasmon, is looked for only where the plasmon lies under 5 eV.", "At 633 nm, depending on the polarisation, it reflects 53% across c and 57% along c, a contrast of 4 points.", "The absorption of a small sphere of it in water has no strong, clear peak between 0.5 and 5 eV, but rises to 45 μm² per μm³ by 5 eV. The sphere's plasmon needs ε₁ near −3.5 and a small ε₂.", "From 3.05 eV to 3.54 eV, ε₁ is negative for one polarisation and positive for another, and that is the widest of several such stretches. But to count as hyperbolic it has to be larger in size than ε₂ in both, and no such range is 0.05 eV wide. Within that stretch it comes nearest at 3.09 eV, where ε is −0.55 + 11i across c and 0.41 + 8.4i along c.", "The remaining notes are on the crystal's structure and ground state.", "Started from a learned potential's guess instead, DFT relaxes the crystal into another form, with space group P4/mmm and 14.80 Å³ per atom, which is 11 meV per atom lower, and which the energy above the hull doesn't count.", "The magnetic order is undecided, since the lowest states are too close to rank with confidence."]}, "run_times": {"this_property": ["r²SCAN single point with independent-particle optics (8 atoms, 1,936 k-points, 484-point k-mesh for the optics, 114 bands, k·p interpolation between the k-points, spin-polarised): 64 s on 16 vCPUs (Intel Xeon)."]}}